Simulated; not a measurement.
{"property": "the formation energy and dipole of a step, from a vicinal face", "crystal": "fcc Ir", "terrace": "(111)", "step": "the open step along [11-2]", "vicinal_face": "(243)", "PBEsol_sizes_ang": {"terraces' width": 8.14, "step's period": 4.7, "step's height": 2.21}, "series": ["The open step along [11-2] on Ir(111), by the terraces' width", "The open step along [11-2] between (111) terraces, on the (243) faces of fcc crystals, by the crystal"], "method": "Plane-wave PAW DFT in VASP 6.6.1, in r²SCAN+rVV10, PBEsol, RPBE and LDA, with the dataset Ir (made for PBE), a cutoff of 400 eV and 0.3 eV of first-order Methfessel–Paxton smearing, from which the energies are extrapolated to none. In rVV10, b is 11.95. PBEsol relaxed the atoms, keeping their symmetry, until no force passed 0.010 eV/Å, with rough real-space projectors and 18 k-points in the whole zone. Each method's energy is a single point on that structure, stretched to the method's own bulk lattice, on 98 k-points in PBEsol and as dense a mesh in the others. Each slab's energy includes a small correction for the truncation of its Ewald sum. The runs have no spin. There is no spin–orbit, zero-point or thermal term. No reconstruction was tried, though some real faces and edges have one.", "definitions": "A vicinal face is a regular staircase of terraces and steps, each one layer high. The step's energy is the face's energy less that of its terraces, for each period or length of step, so it includes the steps' interaction at this spacing. The terraces' part is read from a straight line through the energies of relaxed flat slabs of 4 to 12 layers, whose single points have 1681 k-points, at as many Ir atoms for the area projected on the terrace. That fit, and the mean that gives the terrace's work function, weight the thicker slabs more. The dipole is the fall in the work function from the flat terrace's, times the face's area for each period of step and the vacuum's permittivity, and is positive with its positive end outward. Each slab was cut from the bulk crystal with a centre of inversion, so that its two faces are alike, and no atom is held. Lengths are in Å, and atoms are listed from the outermost in. Neighbours are those within 3.25 Å as cut. An atom's move and the mean change in its distances to them are from the slab as cut. Its d centre is the mean energy of its filled d states, relative to the Fermi level.", "known_errors": "This method missed our check against 13 measured step energies, some of which are free energies at high temperature. r²SCAN+rVV10's median error was 17% (PBEsol 11%, LDA 14%, RPBE 41%), within our mark of 20%, but only 61% of clearly different pairs came in the right order, where we asked for 80%. Its eight values on Cu, Ag, Pt and Pb were all within 20%, and two on TiN(100) within 31%. On Nb(110) it was five times the measured value, whose surface probably held oxygen. Its dipoles were 28% under the measured one on Cu(111), and 76% under on Pt(111). In PBEsol tests, steps' energies on Cu(111), Cu(100), Ru(0001), Mo(110) and Ir(111) stayed within ±1.5% in slabs 16 to 24 Å thick. Al's were up to 17% higher at 18 Å than at 24 Å with a denser k-mesh and wider smearing, and their dipoles were up to 3.5 times as large, or of the other sign. From 24 to 36 Å, four of Al's then stayed within ±3%, though their dipoles still moved by 10 to 28%. One on Ir(110) varied by ±9% from 18 to 30 Å, one on Pb(100) by ±10% from 18 to 24 Å, and one on Pb(111) by ±13% from 18 to 36 Å. On wide terraces of Cu and Ag, a k-mesh 1.7 times as dense each way moved them by 1 to 3%. Relaxing in each method moved those on Cu, Ru, Mo and TiN(100) by at most 0.5%. None of 13 steps found a lower structure when shaken in a cell twice as long.", "step_energy_meV_per_period": {"r²SCAN+rVV10": 1392, "PBEsol": 1411, "RPBE": 1151, "LDA": 1455}, "step_energy_meV_per_ang": {"r²SCAN+rVV10": 295.3, "PBEsol": 300.3, "RPBE": 241.6, "LDA": 310.5}, "agreement": "The methods agree on its sign, and their range is 23% of their mean.", "changes_in_PBEsol's_energy_per_period_in_numerical_checks": {"a slab about 13 Å thick in place of 18": "+21 meV (2%)", "a k-mesh about 1.25 times as coarse each way": "-1 meV (0%)", "the two flat slabs of the nearest thicknesses in place of the line through all": "+3 meV (0%)"}, "trial_with_spin": "In r²SCAN+rVV10, on the relaxation's k-mesh and begun with 1 μB on each transition-metal atom, the thinner slab kept no moment over 0.05 μB.", "vicinal_face's_surface_energy_J_per_m2": {"r²SCAN+rVV10": 3.339, "PBEsol": 3.145, "RPBE": 2.447, "LDA": 3.298}, "vicinal_face's_work_function_eV": {"r²SCAN+rVV10": 5.28, "PBEsol": 5.29, "RPBE": 5.03, "LDA": 5.53}, "step_dipole_debye_per_period": {"r²SCAN+rVV10": 0.37, "PBEsol": 0.357, "RPBE": 0.347, "LDA": 0.345}, "change_in_PBEsol's_dipole_on_the_thinner_slab": "-0.003 debye (1%)", "in_PBEsol": {"missing_neighbours_per_period_beyond_the_terraces'": 4.0, "estimate_from_the_terrace's_energy_and_square_roots_of_neighbour_counts_meV_per_period": 1616, "fall_in_the_step's_energy_by_relaxation_meV_per_period": 317, "slab": {"face": "(243)", "atoms": {"Ir": 49}, "thickness_in_the_terrace's_layers": 8.2, "cell_ang": [[4.697, 0.0, 0.0], [-1.566, 8.432, 0.0], [0.0, 0.0, 29.1]], "upper_face's_atoms_that_lack_neighbours": ["Ir at 0.00 5.98 22.92; 6 neighbours; moved by +0.00 -0.12 -0.18; bonds -3.3%; d centre -2.77 eV", "Ir at 2.35 4.77 22.63; 8 neighbours; moved by +0.00 -0.03 -0.11; bonds -1.6%; d centre -3.10 eV", "Ir at 0.01 3.47 22.30; 9 neighbours; moved by +0.01 -0.02 -0.08; bonds -1.3%; d centre -3.24 eV", "Ir at 2.34 2.18 21.96; 9 neighbours; moved by -0.01 +0.00 -0.07; bonds -1.0%; d centre -3.25 eV", "Ir at -0.02 0.91 21.62; 9 neighbours; moved by -0.02 +0.04 -0.05; bonds -1.1%; d centre -3.26 eV", "Ir at 0.77 8.02 21.36; 10 neighbours; moved by -0.01 +0.02 +0.04; bonds +0.0%; d centre -3.32 eV", "Ir at 3.11 6.74 21.02; 11 neighbours; moved by -0.02 +0.05 +0.06; bonds -0.1%; d centre -3.59 eV"]}}, "terrace's_surface_energy_J_per_m2": {"r²SCAN+rVV10": 2.881, "PBEsol": 2.668, "RPBE": 2.066, "LDA": 2.805}, "terrace's_work_function_eV": {"r²SCAN+rVV10": 5.63, "PBEsol": 5.63, "RPBE": 5.35, "LDA": 5.86}, "bulk_lattices_ang": {"r²SCAN+rVV10": {"a": 3.848}, "PBEsol": {"a": 3.835}, "RPBE": {"a": 3.888}, "LDA": {"a": 3.826}}, "run_times": ["r²SCAN+rVV10 fit of a bulk lattice, in VASP (1 atoms): 113 s on 16 vCPUs (AMD EPYC).", "PBEsol fit of a bulk lattice, in VASP (1 atoms): 34 s on 16 vCPUs (AMD EPYC).", "RPBE fit of a bulk lattice, in VASP (1 atoms): 33 s on 16 vCPUs (AMD EPYC).", "LDA fit of a bulk lattice, in VASP (1 atoms): 56 s on 16 vCPUs (AMD EPYC).", "PBEsol relaxation of a slab, in VASP, 2 runs (35 to 49 atoms): 419 to 782 s each on 32 vCPUs (AMD EPYC).", "r²SCAN+rVV10 single point of a slab, in VASP, 2 runs (35 to 49 atoms): 600 to 6,054 s each on 32 vCPUs (AMD EPYC).", "PBEsol relaxation of a slab, in VASP, 9 runs (4 to 12 atoms): 45 to 435 s each on 16 vCPUs (AMD EPYC, Intel Xeon).", "r²SCAN+rVV10 single point of a slab, in VASP, 9 runs (4 to 12 atoms): 92 to 1,298 s each on 16 vCPUs (AMD EPYC, Intel Xeon).", "PBEsol single point of a slab, in VASP, 3 runs (35 to 49 atoms): 1,137 to 2,230 s each on 32 vCPUs (AMD EPYC).", "PBEsol single point of a slab, in VASP, 13 runs (4 to 12 atoms): 43 to 343 s each on 16 vCPUs (AMD EPYC, Intel Xeon).", "RPBE single point of a slab, in VASP (49 atoms): 1,884 s on 32 vCPUs (Intel Xeon).", "RPBE single point of a slab, in VASP, 10 runs (4 to 12 atoms): 36 to 420 s each on 16 vCPUs (AMD EPYC, Intel Xeon).", "LDA single point of a slab, in VASP (49 atoms): 2,125 s on 32 vCPUs (AMD EPYC).", "LDA single point of a slab, in VASP, 14 runs (4 to 12 atoms): 27 to 483 s each on 16 vCPUs (AMD EPYC, Intel Xeon)."]}